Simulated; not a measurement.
{"conductor": "Mo (bcc)", "boundary": "Σ13 (510)[001] symmetric tilt boundary", "disorientation_deg": 22.6, "guest": "Mg", "series": ["The resistance that guests add to the Σ13 (510)[001] symmetric tilt boundary of Mo (bcc)", "The resistance that Mg adds to conductors' grain boundaries"], "method": "Landauer transmission at zero bias between two semi-infinite perfect crystals, from plane-wave PAW DFT in our DFT code, in r²SCAN, PBEsol and LAK (the meta-GGA of Lebeda, Aschebrock and Kümmel), all on one structure. The junction's potential comes from a slab of 80 atoms, with about 15 Å or more of each crystal, k-points that span 38 Å or more, a Gaussian smearing of 0.1 eV and no search for lower electronic states. Each crystal's potential comes from a bulk run of its own. The plane waves fade out smoothly around 450 eV in r²SCAN, 300 eV in PBEsol and 570 eV in LAK. The conductance per area, G, is averaged over the electrons' energies at 300 K, with the atoms at rest, and is summed over 1,251 inequivalent k-points in r²SCAN, which the program refined. With G₁ and G₂ the perfect crystals' ballistic conductances, the specific resistance is 1/G − (1/G₁ + 1/G₂)/2, a formula that takes the arriving electrons' directions to be randomised. 1 fΩ m² is 10⁻¹⁵ Ω m². Those sizes and methods are of the cell with 3.95 guests per nm². The clean boundary has the same cutoffs, in its own repeat.", "structure_found_by": "The clean boundary is flat, ordered and at 0 K. 3,068 trials on interatomic potentials, ranked by the learned potential PET-MAD, proposed its forms. r²SCAN relaxed the best in a periodic bicrystal, whose boundaries are about 13 Å apart, and this is the lowest that ended soundly, or the simplest that ties with it. It was then set between two perfect crystals at r²SCAN's lattice, which were held at the offset of that bicrystal's grains, and r²SCAN relaxed the 20 Å between them again, in a slab with about 7 Å or more of each. At 1.32 guests per nm², a learned potential proposed the guest's sites, r²SCAN relaxed 6 of them, and the lowest sound one was taken. Each denser cell starts from that site in a smaller repeat, with no new search, so it needn't be the lowest form at its coverage, and whether it would form wasn't calculated. Every cell was relaxed as a bicrystal with guests at one of its two boundaries, whose grains could part and slide, and then between perfect crystals as the clean one was. The guests are an ordered array, and not a random one. The dilute guest had no moment over 0.1 μB, so no cell has spin.", "tests": "On 15 ordered grain boundaries in 11 conductors, 25 Å of each crystal in the slab changed the resistance by at most 0.5%. Relaxing a region about 10 Å thicker around each of those boundaries changed its resistance by at most 2%. As a second code, SIESTA with TBtrans repeated 200 of our smaller ordered boundaries in PBEsol, on the same structures and by the same formula. Of those, 95 had a guest, and 183 were drawn at random. It gave no result on 2 more. Our DFT code's whole resistance differed from SIESTA's by a median 1.3%, and by at most 20%. In seven null tests, in which the guest was the host's own atom in a shaken supercell, the resistance came within 1.5% of the clean boundary's, and our margin for a real change is twice that. Without the refined run, what the guests add in the main method moved by a median 0.2% of the clean boundary's resistance, and by at most 3%, in 51 cells of 19 cases. A null test at copper's coherent twin was then 3.6% off, so without that run the margin is 7% at a boundary that reflects under a tenth.", "lab_check": "We found no usable measurement of what a known amount of an impurity adds to a boundary's resistance. On elemental metals' clean boundaries this method missed its lab check, as in earlier studies, since real polycrystals resisted up to several times as much.", "the_dilute_site": {"about": "In r²SCAN, PBEsol and RPBE, on r²SCAN's structures, scaled to each method's lattice, at a fixed length and at 0 K. A negative energy favours the boundary over the guest's lowest site in the bulk. In 20 tests, twice the area moved such an energy by about 0.04 eV on average (3 to 6% of the mean size), and by 0.2 eV at most. The lab check above isn't of these energies.", "sort": "in place of Mo", "distance_from_the_boundary's_plane_A": 0.0, "segregation_energy_eV": {"r²SCAN": -0.81, "PBEsol": -0.77, "RPBE": -0.79}}, "by_coverage": [{"guests_per_nm2": 1.32, "guests'_spacing_along_their_rows_and_between_those_A": [9.3, 8.1], "doubts": ["Some of these results are doubtful; see the notes after them."], "results": {"r²SCAN": {"specific_resistance_fOhm_m2": 0.81, "conductance_per_fOhm_m2": 0.6172, "perfect_crystal's_ballistic_conductance_per_fOhm_m2": 1.23, "percent_of_channels_reflected": 50.0, "program's_estimate_of_the_k_sum's_error_in_the_conductance_percent": 0.8}, "PBEsol": {"specific_resistance_fOhm_m2": 0.768, "conductance_per_fOhm_m2": 0.6432, "perfect_crystal's_ballistic_conductance_per_fOhm_m2": 1.27, "percent_of_channels_reflected": 49.4, "program's_estimate_of_the_k_sum's_error_in_the_conductance_percent": 0.8}, "LAK": {"specific_resistance_fOhm_m2": 0.861, "conductance_per_fOhm_m2": 0.5882, "perfect_crystal's_ballistic_conductance_per_fOhm_m2": 1.19, "percent_of_channels_reflected": 50.7, "program's_estimate_of_the_k_sum's_error_in_the_conductance_percent": 0.8}}, "clean_boundary's_specific_resistance_fOhm_m2": {"r²SCAN": 0.588, "PBEsol": 0.56, "LAK": 0.625}, "added_resistance_fOhm_m2": {"r²SCAN": 0.222, "PBEsol": 0.208, "LAK": 0.236}, "added_as_percent_of_the_clean": {"r²SCAN": 38, "PBEsol": 37, "LAK": 38}, "agreement": "All 3 methods with a value have it raise the resistance, by 37% to 38%.", "in_r²SCAN": {"guest's_neighbours_within_1.25_times_its_shortest_bonds_A": {"Mo": [3.0, 3.0, 3.0, 3.0, 3.0, 3.0, 3.01, 3.01, 3.14, 3.14, 3.21, 3.21, 3.24, 3.56, 3.56]}, "widening_over_the_clean_boundary_A": 0.06, "grains'_slide_from_the_start_A": 0.0, "largest_change_in_a_distance_under_3.5_A_from_the_start_A": 0.02, "guest's_Bader_charge_e": 1.56}, "notes_on_the_results": {"doubts": ["In r²SCAN and PBEsol and LAK this cell or the clean one lacks the second, refined self-consistent run, so their difference is less sure."]}}, {"guests_per_nm2": 3.95, "guests'_spacing_along_their_rows_and_between_those_A": [3.2, 8.0], "doubts": ["Some of these results are doubtful; see the notes after them."], "results": {"r²SCAN": {"specific_resistance_fOhm_m2": 1.0, "conductance_per_fOhm_m2": 0.5527, "perfect_crystal's_ballistic_conductance_per_fOhm_m2": 1.24, "percent_of_channels_reflected": 55.3, "program's_estimate_of_the_k_sum's_error_in_the_conductance_percent": 0.8}, "PBEsol": {"specific_resistance_fOhm_m2": 0.964, "conductance_per_fOhm_m2": 0.5715, "perfect_crystal's_ballistic_conductance_per_fOhm_m2": 1.27, "percent_of_channels_reflected": 55.1, "program's_estimate_of_the_k_sum's_error_in_the_conductance_percent": 0.8}, "LAK": {"specific_resistance_fOhm_m2": 1.05, "conductance_per_fOhm_m2": 0.5289, "perfect_crystal's_ballistic_conductance_per_fOhm_m2": 1.19, "percent_of_channels_reflected": 55.7, "program's_estimate_of_the_k_sum's_error_in_the_conductance_percent": 0.8}}, "clean_boundary's_specific_resistance_fOhm_m2": {"r²SCAN": 0.588, "PBEsol": 0.56, "LAK": 0.625}, "added_resistance_fOhm_m2": {"r²SCAN": 0.413, "PBEsol": 0.404, "LAK": 0.429}, "added_as_percent_of_the_clean": {"r²SCAN": 70, "PBEsol": 72, "LAK": 69}, "agreement": "All 3 methods with a value have it raise the resistance, by 69% to 72%.", "in_r²SCAN": {"guest's_neighbours_within_1.25_times_its_shortest_bonds_A": {"Mo": [3.0, 3.0, 3.01, 3.01, 3.09, 3.09, 3.15, 3.19, 3.19, 3.2, 3.2, 3.64, 3.64], "Mg": [3.15, 3.15]}, "widening_over_the_clean_boundary_A": 0.19, "grains'_slide_from_the_start_A": 0.31, "largest_change_in_a_distance_under_3.5_A_from_the_start_A": 0.2, "guest's_Bader_charge_e": 1.53}, "notes_on_the_results": {"doubts": ["In r²SCAN and PBEsol and LAK this cell or the clean one lacks the second, refined self-consistent run, so their difference is less sure."]}}], "the_boundary": {"about": "In r²SCAN, for the clean boundary in the periodic bicrystal. A bond joins atoms within 3.8 Å. An atom is disturbed if its neighbours lie, as a root mean square, over a tenth of the shortest bond from their places in either grain.", "lattice_constants_A": [3.151, 3.151, 3.151], "energy_J_m2": 1.951, "excess_volume_A3_per_A2": 0.21, "repeat's_area_A2": 25.3, "the_boundary's_plane_is": "a mirror", "disturbed_atoms_per_nm2": 23.7, "net_bonds_missing_per_nm2": 11.9, "shortest_distances_A": {"bicrystal": {"Mo–Mo": 2.54}, "bulk": {"Mo–Mo": 2.73}}}, "structure_at_3.95_guests_per_nm2": {"guest's_place_among_the_atoms_between_counted_from_0": 16, "repeat_in_the_plane_A": [[3.1508, 0.0, 0.0], [-1.5754, 8.0329, 0.0]], "lower_crystal": {"fills_the_heights_below_A": 3.204, "vectors_A": [[3.1508, 0.0, 0.0], [1.5754, 8.0329, 0.0], [0.0, -3.0896, 0.6179]], "atoms_A": [["Mo", 1.642, 0.003, 6.603]]}, "atoms_between_A": [["Mo", 0.067, 7.415, 3.514], ["Mo", 0.067, 4.326, 4.127], ["Mo", 0.067, 1.233, 4.75], ["Mo", 1.642, 6.178, 5.367], ["Mo", 1.641, 3.093, 5.982], ["Mo", 1.647, 0.007, 6.612], ["Mo", 0.067, 4.95, 7.221], ["Mo", 0.063, 1.856, 7.839], ["Mo", 1.651, 6.805, 8.455], ["Mo", 1.638, 3.695, 9.052], ["Mo", 1.656, 0.622, 9.733], ["Mo", 0.056, 5.575, 10.283], ["Mo", 0.04, 2.446, 10.892], ["Mo", -1.43, 7.421, 11.54], ["Mo", 1.53, 4.261, 12.046], ["Mo", 0.222, 6.207, 13.3], ["Mg", 1.798, 1.324, 13.3], ["Mo", 2.066, 4.26, 14.554], ["Mo", -1.276, 7.421, 15.059], ["Mo", 0.405, 2.445, 15.708], ["Mo", 0.389, 5.575, 16.317], ["Mo", 1.94, 0.621, 16.866], ["Mo", 1.957, 3.694, 17.548], ["Mo", -1.206, 6.805, 18.145], ["Mo", 0.382, 1.855, 18.761], ["Mo", 0.378, 4.95, 19.379], ["Mo", 1.949, 0.006, 19.988], ["Mo", 1.955, 3.093, 20.618], ["Mo", -1.197, 6.178, 21.233], ["Mo", 0.377, 1.233, 21.849], ["Mo", 0.377, 4.326, 22.473], ["Mo", 0.377, 7.415, 23.086]], "upper_crystal": {"fills_the_heights_above_A": 23.395, "vectors_A": [[-3.1508, 0.0, 0.0], [-1.5754, -8.0329, 0.0], [0.0, 3.0896, 0.6179]], "atoms_A": [["Mo", 1.954, 0.002, 19.997]]}}, "run_times": ["r²SCAN relaxation between two leads, in our DFT code (54 atoms): 13 s on one H200.", "r²SCAN relaxation of a bicrystal and its third vector, in our DFT code, 2 runs (126 atoms): 202 to 430 s each on 32 vCPUs (Intel Xeon).", "r²SCAN relaxation between two leads, in our DFT code, 2 runs (54 to 162 atoms): 135 to 1,227 s each on 32 vCPUs (Intel Xeon).", "r²SCAN transmission in our DFT code, 3 runs (80 to 240 atoms): 797 to 7,496 s each on 32 vCPUs (Intel Xeon).", "PBEsol transmission in our DFT code, 2 runs (80 to 240 atoms): 759 to 4,701 s each on 32 vCPUs (AMD EPYC).", "LAK transmission in our DFT code, in which at least one calculation stopped for want of memory (240 atoms): 597 s on 32 vCPUs (AMD EPYC).", "LAK transmission in our DFT code (240 atoms): 447 s on one H100.", "PBEsol transmission in our DFT code (80 atoms): 41 s on one H100.", "LAK transmission in our DFT code, 2 runs (80 atoms): 962 to 1,155 s each on 32 vCPUs (AMD EPYC, AMD EPYC 9755).", "r²SCAN relaxation of a bicrystal and its third vector, in our DFT code, 2 runs (42 atoms): 22 to 118 s each on 16 vCPUs (AMD EPYC, Intel Xeon)."]}